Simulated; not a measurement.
{"formula": "Ti0.25Sc0.75B2", "space_group": "P6/mmm", "property": "random alloy", "of": {"alloy": "Ti1-xScxB2", "x": 0.75}, "method": {"name": "r²SCAN on a special quasirandom cell of 60 atoms, at 0 K and without the entropy of mixing", "program": "The DFT code, and icet 4.0 for the arrangement", "known_error": "We have no test on such alloys, and in our tests on eight alloys of two metals, the mixing energy missed the measured or fitted one by 17 meV per atom on average, and by 48 in Cu–Au."}, "notes": ["Neither end member was found to have moments, and the cell was calculated without spin.", "The distances are means over each shared site's 12 nearest atoms.", "Our list of phases has no other structure of this formula, so none was compared."], "values": {"mixing_energy_meV_per_atom": 16.7, "interaction_parameter_eV_per_shared_site": 0.268, "formation_energy_eV_per_atom": -0.939, "density_g_per_cm3": 3.86, "volume_Å3_per_atom": 9.64, "volume_above_vegards_law_percent": -0.1, "mean_nearest_neighbour_distances_Å": {"Ti–B": 2.47, "Sc–B": 2.5}}, "structure": {"cell": {"a": 3.11, "c": 3.452}, "sites": [[{"Ti": 0.25, "Sc": 0.75}, "1a", 0, 0, 0], ["B", "2d", "1/3", "2/3", 0.5]], "relaxed_in": "r²SCAN", "starting_structure": "one between the relaxed TiB2 and ScB2, both begun in the structure of TiB2, which is a measured one from the Crystallography Open Database"}, "ground_state": {"method": "r²SCAN", "program": "dft", "energy_above_hull_meV_per_atom": 17}, "notes_on_the_results": {"notes": ["The mixing energy takes the end members on the cell's own k-points, and would be 16.9 meV per atom with them on their usual meshes. In our tests on small cells of metals, the k-points left errors of up to 4 meV per atom in the mixing energy.", "The structure is the supercell's average, in TiB2's symmetry, and the atoms lie up to 0.07 Å from its sites. A learned potential took the relaxation's first steps, and DFT finished it.", "The formation energy is relative to hcp Sc (ferromagnetic in r²SCAN, unlike the real metal; the moments lower it by about 40 meV per atom), ω-Ti (lower in r²SCAN than its usual form) and α-rhombohedral B."]}, "run_times": {"this_property": ["r²SCAN single point, 10 runs (3 atoms): from 3 s (448 k-points, spin-polarised) to 28 s (3,600 k-points) on 4 vCPUs, summing to 76 s.", "r²SCAN single point (60 atoms, 180 k-points): 2.6 min on 16 vCPUs (AMD EPYC).", "r²SCAN relaxation, 4 runs (3 atoms): from 4 s (12×12×12 k-mesh, 6 steps) to 20 s (10,164 k-points, 7 steps) on 4 vCPUs, summing to 40 s.", "r²SCAN relaxation (60 atoms, 80 k-points, 5 steps): 2.0 min on 16 vCPUs (AMD EPYC).", "r²SCAN single point with band energies, 2 runs (3 atoms): 4 s (2,028 k-points, bands at 580 k-points) and 5 s (1,617 k-points, bands at 500 k-points) on 4 vCPUs.", "The learned potential PET-MAD, first guess at the structure, which DFT may not use (3 atoms): 13 s on 4 vCPUs (AMD EPYC).", "The learned potential PET-MAD, relaxations of the shaken end members, with the choice of their supercell (60 atoms): 20 s on 4 vCPUs (Intel Xeon).", "icet and the learned potential PET-MAD, search for a special quasirandom structure, and its relaxation to start DFT from (60 atoms): 22 s on 4 vCPUs (Intel Xeon).", "Together these used 86 vCPU-minutes.", "Its runs, timed or not, include those on its pure end members."]}}